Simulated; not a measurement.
{"formula": "Sr3In2O5Br2", "space_group": "I4/mmm", "property": "band gap", "method": {"name": "HSE06, without phonons or spin–orbit coupling, but for the values that name the coupling", "program": "dft", "known_error": "In our tests on 31 oxides and halides of Zn, Cd, Ga, In, Ge, Sn or Sb, HSE06's gap was nearly always narrower than the measured one, by 0.55 eV on average."}, "notes": ["Coordinates of k are in the reciprocal axes of the conventional cell."], "caution": "The crystal's structure or ground state is in some doubt; see the notes after the results.", "values": {"band_gap_eV": 3.22, "gap_type": "indirect", "valence_top_at": "zone-boundary point k = (0.5, 0.5, 0.5)", "conduction_bottom_at": "Γ", "least_direct_gap_eV": 4.22, "least_direct_gap_at": "Γ", "band_gap_with_spin_orbit_eV": 3.22}, "structure": {"cell": {"a": 4.171, "c": 25.04}, "sites": [["Sr", "2a", 0, 0, 0], ["Sr", "4e", 0, 0, 0.1529], ["In", "4e", 0, 0, 0.4178], ["O", "2b", 0, 0, 0.5], ["O", "8g", 0, 0.5, 0.093], ["Br", "4e", 0, 0, 0.2952]], "relaxed_in": "r²SCAN+rVV10", "starting_structure": "a calculated one from the Alexandria database"}, "ground_state": {"method": "r²SCAN+rVV10", "program": "dft", "energy_above_hull_meV_per_atom": 49, "band_gap_eV": 2.44, "magnetic_order": "none"}, "notes_on_the_results": {"notes": ["Spin–orbit coupling doesn't change the gap in r²SCAN on this structure, and so is taken not to change HSE06's.", "The remaining notes are on the crystal's structure and ground state.", "The crystal's strongest bonds, judged by their lengths, formed layers before its relaxation, and now form a three-dimensional network."]}, "run_times": {"this_property": ["HSE06 single point with band energies (12 atoms, 49 k-points, bands at 3 k-points): 15 s on 16 vCPUs (Intel Xeon).", "r²SCAN single point, 2 runs (12 atoms): 11 s (49 k-points) and 20 s (243 k-points) on 4 vCPUs (Intel Xeon).", "r²SCAN single point with band energies, 2 runs (12 atoms, 49 k-points): 14 s (bands at 11 k-points) and 21 s (bands at 45 k-points) on 4 vCPUs (Intel Xeon).", "r²SCAN+SOC single point with band energies (12 atoms, 49 k-points, with a search for the band edges over many further k-points): 23 s on 16 vCPUs (Intel Xeon).", "Together these used 15 vCPU-minutes.", "Of these, the runs added for a study of the band edges with spin–orbit coupling (methods run: r²SCAN, r²SCAN+SOC) used 11 vCPU-minutes.", "A calculation may also rest on runs that weren't added for it."]}}